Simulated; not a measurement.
{"formula": "YCu4Al8", "space_group": "I4/mmm", "property": "electric field gradients and quadrupole couplings", "method": {"name": "r²SCAN", "program": "dft", "known_error": "In our tests on 74 crystals, 83 quadrupole couplings of various elements lay typically 10% from the measured ones, and within 25% four times in five, though small ones can be far off."}, "notes": ["The gradients are for atoms at rest. Vzz is the tensor's principal value of largest size. A coupling is the size of eQVzz/h, for the isotope's tabulated quadrupole moment Q (Stone, IAEA, INDC(NDS)-0833, 2021). A site's number counts its element's sites in the structure's order."], "caution": "Some of these results are doubtful; see the notes after them.", "values": {"sites": {"Y": {"Vzz_1e21_V_per_m2": null}, "Cu": {"Vzz_1e21_V_per_m2": -2.08, "asymmetry": 0.61, "Vzz_axis": "at 76° to its shortest bond (to Al)", "isotope": "63Cu", "quadrupole_coupling_size_MHz": 11.1, "highest_NQR_line_MHz": 5.87}, "Al1": {"Vzz_1e21_V_per_m2": 1.54, "asymmetry": 0.46, "isotope": "27Al", "quadrupole_coupling_size_MHz": 5.46, "highest_NQR_line_MHz": 1.58}, "Al2": {"Vzz_1e21_V_per_m2": 1.49, "asymmetry": 0.04, "isotope": "27Al", "quadrupole_coupling_size_MHz": 5.27, "highest_NQR_line_MHz": 1.58}}}, "structure": {"cell": {"a": 8.735, "c": 5.098}, "sites": [["Y", "2a", 0, 0, 0], ["Cu", "8f", 0.25, 0.25, 0.25], ["Al", "8i", 0.3481, 0, 0], ["Al", "8j", 0.2802, 0.5, 0]], "relaxed_in": "r²SCAN", "starting_structure": "a calculated one from the Materials Project"}, "ground_state": {"method": "r²SCAN", "program": "dft", "energy_above_hull_meV_per_atom": 0, "magnetic_order": "none"}, "notes_on_the_results": {"notes": ["In 10²¹ V/m², Vzz comes out as +0.13 (asymmetry 0.00) at Y. That isn't given as a value, since it changes much with the k-points.", "By Löwdin's projections, Cu's d orbitals hold 9.70 electrons, and dxy + dx²−y² − (dxz + dyz)/2 − dz² is −0.04, with z along the axis of Vzz. These counts move charge from anions to cations, so they compare only between sites with like neighbours, and to about 0.03 electron. A positive imbalance makes Vzz more positive, but uneven p orbitals, which aren't counted, often outweigh it.", "At Al1 and Al2, a coarser mesh of k-points may change the gradient by up to a quarter, or by 0.04 × 10²¹ V/m² where it is small."]}, "run_times": {"this_property": ["r²SCAN single point with electric field gradients (13 atoms, 1,215 k-points): 5 s on 16 vCPUs (AMD EPYC).", "r²SCAN single point with electric field gradients (13 atoms, 500 k-points): 8 s on 4 vCPUs (AMD EPYC).", "r²SCAN single point (13 atoms, 500 k-points): 11 s on 4 vCPUs (AMD EPYC).", "Together these used 2.6 vCPU-minutes."]}}